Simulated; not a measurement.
{"material": "amorphous SiO₂/largely crystalline HfO₂ with an oxide layer of 75% Ho and 25% Ce", "family": "dipole layers between amorphous silica and largely crystalline hafnia", "design": {"dopant": "Ho", "codopant": "Ce", "share": 25}, "added_cations_1e14_per_cm2": {"Ce": 1.81, "Ho": 5.44}, "method": "Learned potentials made this structure. NEP89 quenched the two films, and PET-MAD relaxed them, and then, with every mass set to 25 u, melted the middle of the stack at 5000 K, held it at 3200 K for 4.5 ps, cooled it to 1400 K in 9 ps and then to 100 K, and relaxed it. r²SCAN in our DFT code at 500 eV (PAW, Γ point, dipole correction) then relaxed it for up to 12 steps, towards 0.12 eV/Å. Atoms tagged 0 stayed where the potentials put them, and those tagged 2 moved as one body. The undoped stacks' and crystalline oxides' values were calculated beforehand in our DFT code, with the same PAW files. A threshold shift is the vacuum step of a blank, which is the same stack with a layer of HfO₂, less this stack's. The learned potential is poor for open 4f shells, so it melted Y in place of Ho, and only the DFT relaxation tells the two apart. There Ho is trivalent, with its 4f electrons held in the core, so their levels are left out of the gap.", "check_against_measurements": "This method missed its check: for six elements, differences between mean shifts were 0.32 V off, where 0.25 was allowed and predicting no change gives 0.44. That supports a large change's direction, and not its size. The other quantities are unchecked. No measured shift was compared for Ce. No measured shift was compared for Ho.", "limits": "There is no silicon channel, gate metal or fixed charge, and the layer was put at the interface by hand. The potentials have no explicit long-range electrostatics. PET-MAD's energies favour large dipoles more than r²SCAN's do, so it probably exaggerates differences between layers. The slab's free faces can set its gap. The melt's height is fixed by an assumed volume for each oxide, which the added thickness mostly repeats.", "note": "This is one small glass. Its step scatters from glass to glass by 0.6 to 1.2 V, depending on the layer, so only the mean of many is a prediction. A state's shares are as our DFT code divides it among the atoms, and another division would give other shares.", "caution": "Some of these results are doubtful; see the notes after them.", "zero_of_the_shifts": "The blank only adds HfO₂ to HfO₂, which should shift nothing, yet its vacuum step lies 0.26 ± 0.05 V from that of the stack with no layer, for an unknown cause. So the zero of these shifts is unsure by about that much, and those from the blank were mostly more negative than the measured ones.", "threshold_shift_of_all_cells_V": {"mean": -0.411, "standard_error": 0.067, "cells": 126, "mean_from_the_stack_with_no_layer": -0.133}, "r2SCAN": {"vacuum_step_hafnia_less_silica_eV": -1.184, "slab_gap_eV": 1.345, "highest_filled_state_shares": {"O": 0.96, "Si": 0.0, "Hf": 0.04, "Ho": 0.0, "Ce": 0.0}, "lowest_empty_state_shares": {"O": 0.04, "Si": 0.0, "Hf": 0.0, "Ho": 0.0, "Ce": 0.95}, "threshold_shift_V": 0.082, "largest_force_left_eV_per_angstrom": 0.111, "dopants": {"Ce": {"effective_coordination_number": 4.54, "oxygen_bond_angstrom": 2.213, "share_of_its_oxygens_on_Si": 0.09, "share_of_its_oxygens_on_Hf": 0.82}, "Ho": {"effective_coordination_number": 5.35, "oxygen_bond_angstrom": 2.253, "share_of_its_oxygens_on_Si": 0.4, "share_of_its_oxygens_on_Hf": 0.6}}, "Si_O_Si_bridges": 43, "oxygens_on_one_Si": 10, "O_O_bonds": 0}, "structure_from_the_learned_potentials": {"cell_angstrom": [10.5, 10.5, 29.0], "elements": "O Si O Si O O Si Si O Si O Si O O O O Si O O O O Si Si O O O Si O O O O O Si O O O O Si O O O O Si O O Si Si Si O O O Si O O Si O O O O O O Si Si O O O O O Si Si Si Si O O O O O Hf O Hf O Hf O O O O Hf O O O Hf O O O Hf Hf O O O O O Hf O O O Hf O O O O O Hf Hf Hf Hf Hf Hf O O Hf O O O O Hf Hf O Hf O O Hf O Hf O O O O Hf Hf Hf O O O O Ho Ho Ho O Ho O O O O Ce O O O O Ho Ho O O O O Ce", "tags": "110001111000001110101000011001101010100010010100000011001001111111111100121211121111221212211211111221221222122112122122212212122222111122121211111111111111111111111", "positions_angstrom": [[2.782, 0.652, 12.691], [8.055, 4.509, 11.337], [5.775, 4.204, 5.434], [0.482, 7.724, 6.077], [7.397, 4.171, 7.444], [2.76, 3.836, 9.904], [8.418, 10.244, 14.532], [1.575, 0.53, 11.608], [7.21, 4.016, 12.599], [7.151, 4.893, 5.997], [1.87, 5.605, 8.312], [2.647, 4.184, 8.323], [4.549, 8.046, 6.335], [10.038, 4.964, 7.309], [6.625, 2.197, 9.453], [7.216, 5.1, 10.071], [6.515, 6.497, 9.65], [0.224, 9.252, 5.533], [7.695, 7.608, 9.492], [6.677, 8.81, 7.448], [6.837, 10.1, 14.183], [1.114, 0.074, 5.985], [10.056, 5.0, 5.677], [2.691, 8.866, 8.238], [0.391, 0.531, 7.354], [1.056, 4.906, 11.761], [2.626, 4.68, 11.314], [0.072, 7.45, 7.653], [1.223, 1.496, 5.204], [10.331, 6.196, 9.874], [0.673, 1.892, 11.672], [8.544, 4.627, 5.173], [3.281, 9.789, 9.485], [0.797, 4.043, 5.197], [5.573, 0.934, 11.596], [3.434, 2.932, 5.488], [6.891, 10.096, 9.817], [5.918, 7.465, 6.966], [4.088, 4.281, 7.587], [10.306, 6.548, 5.195], [3.803, 8.793, 10.673], [8.363, 1.619, 7.539], [0.286, 5.98, 8.333], [8.965, 5.741, 12.016], [2.669, 10.062, 6.039], [0.233, 8.816, 13.2], [9.507, 0.617, 8.161], [7.537, 9.067, 8.794], [5.611, 6.534, 8.258], [2.092, 7.518, 6.025], [8.942, 9.605, 8.266], [4.738, 3.371, 6.391], [9.168, 3.481, 10.752], [9.865, 1.221, 9.595], [7.131, 2.637, 7.928], [1.788, 3.089, 7.451], [3.536, 10.174, 17.831], [5.706, 2.26, 7.161], [6.842, 6.506, 6.029], [9.119, 9.025, 13.602], [9.033, 9.898, 16.014], [9.64, 1.931, 11.022], [4.167, 7.371, 11.445], [5.622, 6.914, 10.913], [3.394, 3.919, 12.468], [2.107, 0.204, 10.109], [4.281, 7.82, 12.967], [4.516, 0.326, 9.175], [5.86, 0.831, 10.007], [10.494, 6.084, 11.49], [1.808, 2.898, 5.813], [3.081, 8.616, 6.673], [1.552, 2.478, 19.249], [2.01, 8.981, 23.823], [10.381, 3.949, 17.363], [5.51, 8.979, 23.819], [1.936, 5.4, 20.254], [7.36, 1.22, 19.67], [9.424, 5.285, 19.806], [3.761, 2.582, 23.385], [2.053, 3.764, 15.544], [5.94, 4.155, 17.962], [0.312, 7.332, 12.487], [8.388, 7.252, 16.495], [3.763, 4.051, 21.994], [7.262, 4.05, 22.003], [8.963, 5.517, 17.481], [2.019, 6.538, 23.767], [1.987, 10.361, 20.219], [0.26, 4.054, 22.006], [7.259, 2.577, 23.39], [0.594, 9.814, 12.0], [8.37, 8.03, 19.22], [9.009, 6.537, 23.774], [3.78, 9.544, 19.659], [2.372, 2.643, 17.243], [4.701, 5.956, 17.573], [7.186, 5.77, 18.388], [2.833, 1.173, 15.855], [2.014, 3.73, 23.815], [7.264, 1.325, 21.803], [7.995, 9.013, 17.48], [3.768, 6.579, 21.809], [0.252, 1.328, 21.808], [2.747, 6.97, 16.0], [5.513, 5.168, 22.291], [0.258, 9.3, 22.009], [7.263, 6.578, 21.812], [0.669, 1.241, 17.233], [3.759, 9.299, 22.002], [9.008, 3.729, 23.823], [1.402, 5.565, 16.291], [3.633, 6.193, 19.357], [3.761, 7.83, 23.396], [4.791, 7.418, 16.018], [0.26, 7.833, 23.402], [9.01, 5.17, 22.299], [4.446, 2.78, 17.339], [5.511, 1.286, 23.755], [7.26, 7.83, 23.399], [3.759, 1.324, 21.803], [9.009, 10.491, 20.235], [7.262, 9.297, 22.005], [5.512, 6.535, 23.768], [0.266, 0.766, 19.359], [0.258, 2.582, 23.393], [5.033, 7.866, 19.66], [5.511, 10.413, 22.286], [0.262, 6.58, 21.817], [9.008, 8.981, 23.827], [2.009, 10.417, 22.292], [5.508, 3.727, 23.816], [6.769, 6.982, 19.849], [7.31, 0.54, 17.711], [2.533, 7.872, 19.302], [1.067, 9.046, 14.531], [2.008, 1.29, 23.76], [9.008, 10.417, 22.293], [0.604, 4.24, 19.289], [2.013, 5.17, 22.293], [2.332, 4.703, 17.968], [9.006, 1.286, 23.766], [5.586, 0.018, 20.126], [5.38, 5.316, 20.115], [3.075, 2.464, 13.958], [6.958, 1.934, 13.115], [0.275, 7.696, 19.666], [6.217, 6.613, 14.875], [4.683, 9.928, 13.149], [9.933, 5.622, 15.374], [0.176, 9.459, 18.323], [8.637, 1.381, 14.603], [0.314, 6.438, 17.872], [5.029, 0.524, 16.395], [4.264, 9.311, 15.301], [6.075, 8.65, 17.095], [7.627, 3.912, 16.775], [8.54, 1.216, 11.901], [1.6, 9.798, 16.471], [9.084, 2.086, 16.769], [9.209, 2.135, 19.004], [6.489, 2.921, 19.323], [3.122, 6.218, 11.05], [5.044, 1.567, 14.398], [8.219, 6.521, 14.385]]}, "structure_after_r2SCAN": {"cell_angstrom": [10.5, 10.5, 29.0], "elements": "O Si O Si O O Si Si O Si O Si O O O O Si O O O O Si Si O O O Si O O O O O Si O O O O Si O O O O Si O O Si Si Si O O O Si O O Si O O O O O O Si Si O O O O O Si Si Si Si O O O O O Hf O Hf O Hf O O O O Hf O O O Hf O O O Hf Hf O O O O O Hf O O O Hf O O O O O Hf Hf Hf Hf Hf Hf O O Hf O O O O Hf Hf O Hf O O Hf O Hf O O O O Hf Hf Hf O O O O Ho Ho Ho O Ho O O O O Ce O O O O Ho Ho O O O O Ce", "tags": "110001111000001110101000011001101010100010010100000011001001111111111100121211121111221212211211111221221222122112122122212212122222111122121211111111111111111111111", "positions_angstrom": [[2.55, 0.542, 12.539], [7.973, 4.478, 11.26], [5.775, 4.204, 5.434], [0.482, 7.724, 6.077], [7.397, 4.171, 7.444], [2.73, 3.796, 9.894], [8.031, 10.045, 14.209], [1.37, 0.481, 11.439], [7.126, 4.044, 12.562], [7.151, 4.893, 5.997], [1.87, 5.605, 8.312], [2.647, 4.184, 8.323], [4.549, 8.046, 6.335], [10.038, 4.964, 7.309], [6.592, 2.195, 9.438], [7.086, 5.093, 10.057], [6.462, 6.529, 9.661], [0.224, 9.252, 5.533], [7.663, 7.616, 9.522], [6.677, 8.81, 7.448], [6.462, 9.849, 13.871], [1.114, 0.074, 5.985], [10.056, 5.0, 5.677], [2.691, 8.866, 8.238], [0.391, 0.531, 7.354], [0.998, 4.862, 11.734], [2.575, 4.642, 11.295], [0.072, 7.45, 7.653], [1.223, 1.496, 5.204], [10.26, 6.134, 9.835], [0.502, 1.859, 11.692], [8.544, 4.627, 5.173], [3.238, 9.796, 9.474], [0.797, 4.043, 5.197], [5.399, 0.94, 11.499], [3.434, 2.932, 5.488], [6.87, 10.1, 9.803], [5.918, 7.465, 6.966], [4.088, 4.281, 7.587], [10.306, 6.548, 5.195], [3.692, 8.817, 10.752], [8.363, 1.619, 7.539], [0.286, 5.98, 8.333], [8.887, 5.689, 11.931], [2.669, 10.062, 6.039], [-0.077, 8.819, 12.889], [9.507, 0.617, 8.161], [7.537, 9.067, 8.794], [5.611, 6.534, 8.258], [2.092, 7.518, 6.025], [8.942, 9.605, 8.266], [4.738, 3.371, 6.391], [9.07, 3.47, 10.651], [9.824, 1.193, 9.61], [7.131, 2.637, 7.928], [1.788, 3.089, 7.451], [3.001, 10.009, 17.506], [5.706, 2.26, 7.161], [6.842, 6.506, 6.029], [8.804, 9.013, 13.149], [8.623, 9.57, 15.648], [9.484, 1.921, 11.001], [4.063, 7.327, 11.444], [5.555, 6.975, 10.916], [3.337, 3.9, 12.462], [2.045, 0.254, 9.982], [4.112, 7.675, 13.001], [4.499, 0.266, 9.109], [5.814, 0.817, 9.948], [10.424, 6.024, 11.435], [1.808, 2.898, 5.813], [3.081, 8.616, 6.673], [1.028, 2.264, 18.927], [1.46, 8.74, 23.406], [9.845, 3.746, 17.05], [4.96, 8.738, 23.402], [1.38, 5.201, 19.85], [6.824, 0.994, 19.282], [8.838, 5.057, 19.399], [3.211, 2.34, 22.968], [1.51, 3.548, 15.203], [5.397, 3.992, 17.561], [0.227, 7.318, 12.325], [7.876, 6.99, 16.075], [3.213, 3.81, 21.577], [6.713, 3.809, 21.586], [8.436, 5.318, 17.19], [1.469, 6.297, 23.351], [1.434, 10.103, 19.823], [-0.29, 3.813, 21.59], [6.71, 2.336, 22.973], [0.351, 9.755, 11.646], [7.857, 7.759, 18.79], [8.46, 6.296, 23.358], [3.238, 9.29, 19.296], [1.838, 2.464, 16.928], [4.125, 5.786, 17.112], [6.616, 5.589, 17.962], [2.346, 1.021, 15.556], [1.464, 3.489, 23.398], [6.715, 1.084, 21.387], [7.486, 8.767, 17.066], [3.219, 6.338, 21.392], [-0.297, 1.087, 21.392], [2.209, 6.723, 15.489], [4.963, 4.927, 21.874], [-0.292, 9.058, 21.592], [6.714, 6.336, 21.396], [0.136, 1.064, 16.91], [3.209, 9.058, 21.586], [8.459, 3.487, 23.406], [0.866, 5.349, 15.917], [3.077, 5.968, 18.9], [3.212, 7.589, 22.979], [4.223, 7.215, 15.464], [-0.29, 7.592, 22.986], [8.461, 4.928, 21.882], [3.908, 2.609, 16.976], [4.962, 1.044, 23.338], [6.711, 7.588, 22.982], [3.21, 1.083, 21.386], [8.449, 10.24, 19.821], [6.713, 9.056, 21.588], [4.962, 6.294, 23.352], [-0.273, 0.538, 19.017], [-0.291, 2.34, 22.976], [4.489, 7.637, 19.265], [4.962, 10.172, 21.869], [-0.287, 6.339, 21.4], [8.459, 8.739, 23.41], [1.459, 10.175, 21.875], [4.958, 3.486, 23.399], [6.224, 6.769, 19.445], [6.838, 0.309, 17.316], [1.99, 7.652, 18.835], [0.697, 9.133, 14.222], [1.459, 1.048, 23.343], [8.459, 10.176, 21.876], [0.038, 3.99, 18.977], [1.464, 4.929, 21.876], [1.781, 4.508, 17.598], [8.457, 1.045, 23.349], [5.052, -0.21, 19.691], [4.825, 5.073, 19.655], [2.725, 2.338, 13.769], [6.64, 1.948, 13.012], [-0.23, 7.491, 19.256], [5.699, 6.144, 14.596], [4.418, 9.888, 12.954], [9.417, 5.324, 15.001], [-0.351, 9.259, 17.97], [8.173, 1.184, 14.423], [-0.223, 6.262, 17.472], [4.548, 0.338, 16.183], [3.762, 9.222, 15.014], [5.582, 8.392, 16.636], [7.12, 3.719, 16.388], [8.291, 1.303, 11.819], [1.103, 9.697, 16.191], [8.58, 1.941, 16.506], [8.696, 1.958, 18.716], [5.974, 2.681, 18.844], [3.061, 6.176, 10.975], [4.714, 1.427, 14.216], [7.673, 6.125, 14.095]]}, "notes_on_the_results": {"known_limit": "Where our DFT code holds a lanthanide's 4f shell in the core, it uses pslibrary's PAW files with an added f projector. That projector was set by agreement with VASP, so a repeat in VASP isn't wholly independent. "}, "run_times": ["melt and quench of 2 cells with the learned potential PET-MAD, 64 runs (165 atoms): 2,097 to 5,542 s each on 4 vCPUs (AMD EPYC, Intel Xeon).", "r²SCAN relaxation in our DFT code, 128 runs (165 atoms): 341 to 6,477 s each on 16 vCPUs (AMD EPYC, Intel Xeon).", "HSE06 single point in our DFT code, 4 runs (165 atoms): 601 to 777 s each on 16 vCPUs (AMD EPYC)."]}